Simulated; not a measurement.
{"formula": "MgZn3Se4", "space_group": "P-43m", "property": "point defect", "of": {"defect": "interstitial Zn"}, "method": {"name": "r²SCAN supercell at one k-point, searched from several starting structures in PBEsol, corrected for its size, and set against HSE06's band edges, with the energies of the states that are stable or nearly so from a larger supercell of 96 atoms", "program": "VASP 6.6.1, with our DFT code for the band edges and the permittivity, and pydefect 0.10.1 for the correction", "known_error": "This sort of defect wasn't checked systematically, but donors' levels deeper than 0.1 eV were 0.4 eV from measured ones on average, and anion vacancies' 0.6 eV; formation energies were 0.5 eV off for Schottky and Frenkel pairs, nearly all in halides, and a like calculation of neutral oxygen vacancies was 0.8 eV off; those tests had no larger supercell."}, "notes": ["Each charge's spin was chosen in PBEsol, at a k-point that splits degenerate levels, so a higher one may be the true one. Only its likeliest places were calculated, so a lower one may have been missed. Only the nearest neighbours are listed, so longer bonds may be left out. HSE06 often makes so wide a gap too narrow, by a few tenths of an eV or, in the widest, by over 2 eV, so levels may lie further from one edge or both than is given, and one just inside the true gap may be missed. The edges' error also passes into the formation energies of charged states, and of those with a shallow or localised carrier.", "The remaining notes are on the crystal's structure and ground state.", "The gap in r²SCAN is typically 20 to 30% too narrow, by our tests."], "caution": "Some of these results are doubtful; see the notes after them.", "structure": {"cell": {"a": 5.738}, "sites": [["Mg", "1a", 0, 0, 0], ["Zn", "3c", 0, 0.5, 0.5], ["Se", "4e", 0.2562, 0.2562, 0.2562]], "relaxed_in": "r²SCAN", "starting_structure": "an ordered model of a disordered alloy, made by putting other elements into a structure from the Materials Project or the Crystallography Open Database and relaxing it with the learned potential PET-OMat"}, "values": {"host_band_gap_eV": 2.63, "stable_charges": [2, 0], "further_charges_may_be_stable": true, "transition_levels": [{"charges": "+2/0", "above_valence_band_eV": 2.07, "below_conduction_band_eV": 0.56}], "formation_energy_with_fermi_level_at_valence_band_top_eV": {"+2": -1.24, "+1": 0.93, "0": 2.91, "-1": 6.21}, "formation_energy_with_fermi_level_in_mid_gap_eV": 1.4, "growth_for_these_energies": {"favours_the_defect": "most", "chemical_potentials_from_elements_at_0_K_eV": {"Zn": 0.0}, "in_equilibrium_with": ["the phases into which the crystal would decompose, in its place", "elemental Zn"]}, "opposite_growth": {"chemical_potentials_from_elements_at_0_K_eV": {"Zn": -1.67}, "in_equilibrium_with": ["the phases into which the crystal would decompose, in its place", "solid ZnSe from the Materials Project", "solid MgSe₂ from the Materials Project"], "adds_to_formation_energy_eV": 1.67}, "capture_of_a_carrier": {"charge_before": 0, "captures": "hole", "zero_phonon_line_eV": 1.97, "relaxation_energy_eV": 0.32, "mean_phonon_energy_meV": null, "huang_rhys_factor": null, "classical_barrier_to_nonradiative_capture_eV": null, "emission_peak_if_radiative_eV": 1.65, "emission_width_at_300_K_eV": 0.32}}, "ground_state": {"method": "r²SCAN", "program": "our DFT code", "energy_above_hull_meV_per_atom": 14, "magnetic_order": "none"}, "notes_on_the_results": {"notes": ["Charges from +2 to −4 were calculated, in a supercell of 48 atoms whose images lie 9.9 Å apart. There, at one mean-value k-point, away from Γ, VASP relaxed 30 defect structures with PBEsol, and then, with r²SCAN, the best at each charge that the defect held. A relaxation stops, often at its first step in the second functional, once it is predicted to gain under 4 meV more in the first or 8 meV in the second, and that gain is counted. One that runs out of steps may have up to 50 meV left. The size correction (after Kumagai and Oba) uses a static permittivity of 8.8.", "Aligned by the mean electrostatic potential, HSE06's valence-band top lies 0.34 eV below r²SCAN's, and its conduction-band bottom 0.17 eV above r²SCAN's, whose gap is 2.12 eV with the supercell's settings. Unless it is said below, a deep level stays put while those edges move, so its depth changes by that edge's shift.", "With r²SCAN, VASP also relaxed the states that are stable or nearly so in a larger supercell, of 96 atoms whose images lie 14.1 Å apart, and corrected them likewise. That changed their energies by −0.02 eV at +2, −0.06 eV at +1 and −0.12 eV at 0. The results include those changes, while the structures, the relaxation that follows a capture and any other state's energy are the first cell's. Counting from the valence-band top, the first cell alone gave (+2/0) at 2.12 eV.", "The level (+2/0) takes more than one electron at once, but there the charge +1 lies 0.10 eV higher, so near that a negative U isn't shown.", "At a charge of +2, it has 4 Se at 2.48 Å and 4 Zn at 2.99 Å. At a charge of 0, it has 3 Zn at 2.54 Å, 1 Mg at 2.59 Å and 4 Se at 2.82 to 3.08 Å.", "These energies put the crystal 14 meV per atom above its competing phases of other formulas, which is within the functional's error, so it is taken as level with them, which narrows the chemical potentials' range or fixes them.", "At a charge of 0 the defect can capture a hole from the valence-band top, which frees 1.97 eV. The atoms then rearrange, by 20.7 amu^½ Å in mass-weighted distance, and give 0.32 eV to phonons, so the emission peaks at 1.65 eV. Of that relaxation, 0.08 eV is the correction for the cell's size, mostly for the ions' polarisation beyond it. The motion and its forces are only those within the cell. An atom moves by 1.5 Å or more, so that distance is too long if a like site lies nearer. By the forces that set off that motion, the phonons' mean energy is 26 meV, and so the Huang–Rhys factor is 13. That makes the band 0.21 eV wide at half its height in the cold, and 0.32 eV at 300 K. The two states' parabolas cross 2.1 eV up, which is the classical barrier to capture without light. Any error in HSE06's gap passes into these energies. This capture is at the level (+1/0), 1.97 eV above the valence-band top and 0.66 eV below the conduction-band bottom. That isn't among the levels above, since the state at a charge of +1 misses being stable by 0.10 eV where it comes nearest. In that state, with one unpaired electron and 36% of the atoms' spin on one Zn, it has 4 Se at 2.59 Å, 4 Zn at 2.91 to 2.97 Å and 2 Mg at 2.97 Å. One pair of parabolas doesn't describe so long a move, so the phonons' energy, the Huang–Rhys factor and the barrier can't be trusted. In our tests in GaN, this method's emission peaks were 0.15 to 0.9 eV too low.", "At a charge of −4 at least one starting structure didn't settle, or rearranged the whole cell, and is left out.", "With the Fermi level at the valence-band top, the formation energy is 9.32 eV at a charge of −2, 13.27 eV at −3 and 17.21 eV at −4. By these runs those charges are never stable, and in a larger cell the defect may not keep them.", "With the Fermi level less than 0.62 eV above the valence-band top its energy is below zero, so it would form until it had pushed the Fermi level back.", "Another form of this crystal is 2 meV per atom lower, so this one may be unstable to a distortion that this supercell can't hold."]}, "run_times": {"this_property": ["Our DFT code, r²SCAN single point (8 atoms, 54 k-points): 3 s on 4 vCPUs (AMD EPYC 9R45).", "Our DFT code, HSE06 single point (8 atoms, 54 k-points): 18 s on 16 vCPUs (AMD EPYC).", "Our DFT code, r²SCAN single point with band energies (8 atoms, 5×5×5 k-mesh, bands at 4 k-points): 8 s on 4 vCPUs (AMD EPYC).", "Our DFT code, r²SCAN DFPT Γ-point phonons, permittivity and Born charges with their ground state (8 atoms, 5×5×5 k-mesh, further k-points of its own for the field's response): 76 s on 4 vCPUs (Intel Xeon 6975P-C).", "pydefect, finite-size charge corrections, 35 runs: 2 to 4 s each on 4 vCPUs, summing to 88 s.", "Its runs, timed or not, include those on the perfect crystal, and any on an element, but not those behind its hull of competing phases."]}}